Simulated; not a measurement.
{"formula": "Fe10Al6B", "space_group": "P-31m", "property": "plasma frequency and Fermi velocity", "method": {"name": "r²SCAN", "program": "The DFT code and BoltzTraP2 26.3.1", "known_error": "In our tests on 28 metals, its plasma frequencies missed the measured ones by 13% in the median and were mostly too high, most of all in the magnets Fe and FeSn, at 1.7 and 2.6 times the measured."}, "notes": ["BoltzTraP2 interpolated the bands from 336 irreducible k-points. The sums over the Fermi surface are at 300 K, without spin–orbit coupling. The plasma frequency is Drude's, unscreened. All electrons are taken to have one mean free path λ, which isn't calculated. Correlations that make electrons heavier are left out.", "These are the figures of the magnetic order that is given, and can change much with that order.", "The remaining notes are on the crystal's structure and ground state.", "r²SCAN puts the magnetic metals Cr, Fe and Co too low in energy beside many of their compounds, so one that has been made can seem unstable, most of all where that element is among its competing phases.", "r²SCAN can give a metal moments that are too large, or that the real one lacks, and can choose the wrong order."], "structure": {"cell": {"a": 7.112, "c": 4.744}, "sites": [["Fe", "2c", "1/3", "2/3", 0], ["Fe", "2d", "1/3", "2/3", 0.5], ["Fe", "6k", 0.2315, 0, 0.2663], ["Al", "6k", 0.4025, 0, 0.7529], ["B", "1a", 0, 0, 0]], "relaxed_in": "r²SCAN", "starting_structure": "a calculated one from the Alexandria database"}, "values": {"plasma_frequency_eV": 3.64, "rms_fermi_velocity_1e5_m_per_s": 3.41, "resistivity_times_mean_free_path_1e-16_ohm_m2": 15.5, "lowest_plasma_frequency_eV": 3.53, "highest_plasma_frequency_eV": 3.85, "resistivity_times_mean_free_path_along_best_axis_1e-16_ohm_m2": 13.1, "resistivity_times_mean_free_path_along_worst_axis_1e-16_ohm_m2": 17.0, "spin_polarisation_of_current_percent": 51}, "ground_state": {"method": "r²SCAN", "program": "dft", "energy_above_hull_meV_per_atom": 122, "magnetic_order": "ferromagnetic"}, "notes_on_the_results": {"notes": ["The plasma frequency is 3.53 eV in the ab plane and 3.85 along c, with a root mean square of 3.64.", "The resistivity times λ is 17.0 × 10⁻¹⁶ Ω m² in the ab plane and 13.1 along c, with a harmonic mean of 15.5.", "The mean plasma frequency is 3.16 eV for the majority spin and 1.81 eV for the minority spin, which add in squares. In these sums the two spins have 0.14 and 0.39 states per eV and atom, with root-mean-square velocities of 5.80 and 1.97 × 10⁵ m/s. With one relaxation time, the current's spin polarisation is 51%, in favour of the majority spin."]}, "run_times": {"this_property": ["r²SCAN single point with band energies, 5 runs (17 atoms, 539 k-points, spin-polarised): from 27 s (bands at 138 k-points) to 56 s (bands at 320 k-points) on 16 vCPUs (AMD EPYC), summing to 3.2 min.", "BoltzTraP2, band interpolation and Boltzmann transport, 3 runs (17 atoms): from 17 s (19 bands, 336 irreducible k-points) to 27 s (20 bands, 138 irreducible k-points) on 4 vCPUs (AMD EPYC), summing to 70 s.", "Together these used 55 vCPU-minutes."]}}